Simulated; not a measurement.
{"formula": "CsK4Cu3F12", "space_group": "Im-3", "property": "Bader charges", "method": {"name": "r²SCAN, with Bader's analysis of the density", "program": "our DFT code", "known_error": "In our tests on over 100 crystals, our DFT code's and VASP's mean charges of an element differed by 0.01 e in the median, and by about 0.3 e at most, in perchlorates, where our DFT code's match a calculation with all the electrons."}, "notes": ["A Bader charge is not an oxidation state: in a salt it's usually smaller, and in an alloy it also counts how the atoms share the space.", "Our own script averages the atoms' charges, and gives any maximum of the density on a bond between two like atoms of a non-metal or metalloid to those atoms.", "Electrons between the atoms, as in an electride, count as an atom's unless the density has a maximum there.", "The remaining notes are on the crystal's structure and ground state.", "Without a U, r²SCAN can turn an insulating oxide or halide with moments into a metal.", "r²SCAN can give a metal moments that are too large, or that the real one lacks, and can choose the wrong order."], "caution": "The crystal's structure or ground state is in some doubt; see the notes after the results.", "values": {"mean_charges_e": {"Cs": 0.93, "K": 0.89, "Cu": 1.41, "F": -0.73}, "mean_basin_volumes_Å3": {"Cs": 37.1, "K": 18.9, "Cu": 12.3, "F": 16.9}}, "structure": {"cell": {"a": 8.9}, "sites": [["Cs", "2a", 0, 0, 0], ["K", "8c", 0.25, 0.25, 0.25], ["Cu", "6b", 0, 0.5, 0.5], ["F", "24g", 0, 0.1426, 0.3513]], "relaxed_in": "r²SCAN", "starting_structure": "a calculated one from the Alexandria database"}, "ground_state": {"method": "r²SCAN", "program": "our DFT code", "energy_above_hull_meV_per_atom": 107, "magnetic_order": "ferromagnetic", "kind_of_order_is_decided_in_this_method": false}, "notes_on_the_results": {"notes": ["The remaining notes are on the crystal's structure and ground state.", "The magnetic order is undecided, since the lowest states are too close to rank with confidence.", "The ground state's Fermi level lies less than 0.1 eV above a gap of about 0.9 eV, with 2 electrons between them for every 20 atoms, and less than 0.1 eV below a gap of about 1.6 eV, with 1 hole between them for every 20 atoms. A functional without exact exchange, or a high symmetry, can spread out a carrier that the real crystal traps."]}, "run_times": {"this_property": ["Our DFT code, r²SCAN single point with Bader charges (20 atoms, 256 k-points, spin-polarised): 32 s on 16 vCPUs (Intel Xeon)."]}}